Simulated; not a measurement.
{"formula": "CoSi", "space_group": "P2_13", "property": "the elastic constants, and the bulk, shear and Young's moduli", "method": {"name": "small strains, starting from the crystal as relaxed in r²SCAN", "program": "our DFT code", "run_in": "r²SCAN", "as_run": ["Our DFT code strained the relaxed crystal, in r²SCAN."], "in_general": "The cell is strained slightly along each independent direction, its atoms are relaxed, and the elastic constants are read from the stresses, in the ground state's own method and magnetic order. The moduli are Hill's means for a dense polycrystal at 0 K. They say how a perfect crystal gives at first, and nothing of when it yields or breaks. Our DFT code, VASP or ABINIT gives the forces and stresses, and our own scripts fit the constants to them. Outside our DFT code they also relax the atoms, and they correct VASP's stress for its cutoff."}, "notes": ["Our DFT code strained the relaxed crystal, in r²SCAN."], "values": {"bulk_modulus_in_GPa": 247, "shear_modulus_in_GPa": 133, "Young's_modulus_in_GPa": 337}, "structure": {"cell": {"a": 4.383}, "sites": [["Co", "4a", 0.1043, 0.1043, 0.1043], ["Si", "4a", 0.4064, 0.4064, 0.4064]], "relaxed_in": "r²SCAN", "starting_structure": "a measured one from the Crystallography Open Database"}, "notes_on_the_results": {"notes": ["Elastic constants in GPa (atoms relaxed under strains of about 2%): C₁₁ = 418, C₁₂ = 161, C₄₄ = 135.", "A polycrystal, by Hill's mean: bulk modulus 247 GPa, shear modulus 133 GPa, Young's modulus 337 GPa, Poisson's ratio 0.27."]}, "run_times": {"this_calculation": ["Our DFT code, r²SCAN relaxation in a fixed cell for the elastic constants (8 atoms, 16×16×16 k-mesh, 5 steps): 68 s on one H100 GPU.", "Our DFT code, r²SCAN relaxation in a fixed cell for the elastic constants (8 atoms, 16×16×16 k-mesh, 4 steps): 2.6 min on 16 vCPUs (AMD EPYC).", "Together these used 42 vCPU-minutes and 68 s of an H100."]}}